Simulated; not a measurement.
{"formula": "Ag2Co2US6", "space_group": "C2/m", "property": "Bader charges", "method": {"name": "r²SCAN, with Bader's analysis of the density", "program": "our DFT code", "known_error": "In our tests on over 100 crystals, our DFT code's and VASP's mean charges of an element differed by 0.01 e in the median, and by about 0.3 e at most, in perchlorates, where our DFT code's match a calculation with all the electrons."}, "notes": ["A Bader charge is not an oxidation state: in a salt it's usually smaller, and in an alloy it also counts how the atoms share the space.", "Our own script averages the atoms' charges, and gives any maximum of the density on a bond between two like atoms of a non-metal or metalloid to those atoms.", "Electrons between the atoms, as in an electride, count as an atom's unless the density has a maximum there.", "The values leave out spin–orbit coupling.", "The remaining notes are on the crystal's structure and ground state.", "A partly filled 5f shell has several states in r²SCAN, and a calculation can end in one that is up to 0.1 eV per atom above the lowest, with another gap and another ranking of the magnetic orders.", "The ground state's moments on uranium are the spins alone, without the orbital moments that spin–orbit coupling brings. The real moments on uranium, and their order, may be quite different, or they may vanish.", "r²SCAN puts the filled 5f levels of uranium too high and the empty ones too low, which can close a gap, and then makes its magnetic order unreliable.", "Without a U, r²SCAN can turn an insulating sulfide or selenide with moments into a metal, as r²SCAN did GaV₄S₈ in our tests, though most such metals had no gap in HSE06 either.", "r²SCAN can give a metal moments that are too large, or that the real one lacks, and can choose the wrong order."], "caution": "The crystal's structure or ground state is in some doubt; see the notes after the results.", "structure": {"cell": {"a": 5.98, "b": 10.433, "c": 6.586, "beta": 103.18}, "sites": [["Ag", "4g", 0, 0.1394, 0], ["Co", "4h", 0, 0.3345, 0.5], ["U", "2c", 0, 0, 0.5], ["S", "4i", 0.3269, 0, 0.289], ["S", "8j", 0.2358, 0.1902, 0.7111]], "relaxed_in": "r²SCAN", "starting_structure": "a calculated one from the Alexandria database"}, "values": {"mean_charges_e": {"Ag": 0.47, "Co": 0.77, "U": 2.07, "S": -0.76}, "mean_basin_volumes_Å3": {"Ag": 18.3, "Co": 9.5, "U": 17.9, "S": 21.1}}, "ground_state": {"method": "r²SCAN", "program": "our DFT code", "energy_above_hull_meV_per_atom": 65, "magnetic_order": "ferromagnetic", "kind_of_order_is_decided_in_this_method": false}, "notes_on_the_results": {"notes": ["The remaining notes are on the crystal's structure and ground state.", "The magnetic order is undecided, since an order that lay near or below parallel spins in rougher runs has no final run on this structure."]}, "run_times": {"this_property": ["Our DFT code, r²SCAN single point with Bader charges (22 atoms, 252 k-points, spin-polarised): 24 min on 32 vCPUs (Intel Xeon)."]}}